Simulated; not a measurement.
{"formula": "K3FeV2O8", "space_group": "P-3m1", "property": "refractive index and optical absorption", "method": {"name": "r²SCAN+U by independent particles, moved to HSE06's gap, without excitons, local fields, phonons or spin–orbit coupling", "program": "dft", "known_error": "We have no test on magnets, and in our tests on 54 other crystals with direct gaps over 1.2 eV, it missed the refractive index measured below the gap by 3% on average."}, "notes": ["In a magnet one shift for all transitions is crude, and those within an ion's own shell, which colour many such crystals, are missing.", "The onsets share the error of HSE06's gap. In our tests on 44 magnetic insulators of 3d metals, HSE06 missed the measured gap, mostly an edge of absorption, by 0.7 eV on average, and was usually too wide.", "The remaining notes are on the crystal's structure and ground state.", "In our tests on oxides, the gap in r²SCAN with a U missed measured ones by 0.5 eV on average, and was about as often too wide as too narrow.", "r²SCAN+U can choose the wrong magnetic order, or give one to a crystal that really has none."], "caution": "The crystal's structure or ground state is in some doubt; see the notes after the results.", "structure": {"cell": {"a": 5.654, "c": 7.372}, "sites": [["K", "1a", 0, 0, 0], ["K", "2d", "1/3", "2/3", 0.3154], ["Fe", "1b", 0, 0, 0.5], ["V", "2d", "1/3", "2/3", 0.7437], ["O", "2d", "1/3", "2/3", 0.967], ["O", "6i", 0.1671, 0.8329, 0.662]], "relaxed_in": "r²SCAN+U (U = 2.5 eV on Fe and 1 eV on V)", "starting_structure": "a guess, made by putting other elements into another crystal's structure, and relaxing or resizing it with learned potentials"}, "values": {"refractive_index_at_long_wavelengths": 1.95, "electronic_permittivity": 3.82, "refractive_index_at_589_nm": 2.03, "refractive_index_at_589_nm_by_polarisation": {"across c": 2.01, "along c": 2.06}, "birefringence_at_long_wavelengths": 0.051, "birefringence_at_589_nm": 0.048, "abbe_number": 17, "onset_of_direct_absorption_at_1_per_μm_eV": 3.46, "onset_above_band_gap_eV": 0.14, "onset_of_direct_absorption_at_10_per_μm_eV": 3.86, "direct_absorption_at_589_nm_per_μm": 0, "efficiency_of_an_ideal_solar_cell_0.5_μm_thick_by_direct_absorption_percent": 1.4}, "ground_state": {"method": "r²SCAN+U", "program": "dft", "energy_above_hull_meV_per_atom": 0, "magnetic_order": "ferromagnetic", "kind_of_order_is_decided_in_this_method": false}, "notes_on_the_results": {"notes": ["Every transition is moved up by 0.93 eV, which makes the least direct gap 3.36 eV, as in HSE06. The band gap in HSE06 is 3.32 eV, and without phonons nothing is absorbed between the two.", "The transition across r²SCAN+U's least direct gap, at Γ, is forbidden or nearly so: its Kane energy 2|p|²/m is under 0.01 eV. The first transition at that point whose mean Kane energy is 1 eV or more lies 0.40 eV higher.", "The polarisations' onsets lie close together: their spread, from where one reaches 1 per μm to where all do, is 0.03 eV.", "Up to 10 eV, the mean ε₂, smoothed by 0.1 eV, has peaks of 2.2 at 4.2 eV, 4.0 at 5.8 eV, 6.2 at 7.2 eV and 2.7 at 8.8 eV.", "The remaining notes are on the crystal's structure and ground state.", "The magnetic order is undecided, since the lowest states are too close to rank with confidence.", "The gap depends on the order: in r²SCAN+U and on the same k-points, another state, with opposed spins and no net moment, has a gap that is 0.17 eV wider."]}, "run_times": {"this_property": ["HSE06 single point with band energies (14 atoms, 36 k-points, bands at 3 k-points, spin-polarised): 25 s on 16 vCPUs (Intel Xeon).", "r²SCAN+U single point with independent-particle optics (14 atoms, 288 k-points, 120 bands, k·p interpolation between the k-points, spin-polarised): 25 s on 16 vCPUs (Intel Xeon).", "r²SCAN+U single point with independent-particle optics (14 atoms, 288 k-points, 1 k-point for the optics, 36 empty bands, spin-polarised): 20 s on 16 vCPUs (Intel Xeon).", "Together these used 19 vCPU-minutes."]}}